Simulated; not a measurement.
{"formula": "Ca3Pt7Ga2", "space_group": "R-3m", "property": "relaxed structure and formation energy", "method": {"name": "r²SCAN", "program": "our DFT code", "known_error": "On alloys and other crystals with few anions or none in our tests, it missed measured formation enthalpies by 0.05 eV per atom and volumes by 1.5% on average. Its competing phases and elements may have used any of our builds. Put on one zero, their energies agreed within 0.13 meV per atom in nine of ten, but about one magnetic run in fifty ended in another state."}, "notes": ["A learned potential took the relaxation's first steps, and DFT finished it. No distortion of lower symmetry was looked for, except any that an order of spins or orbitals brings, so the crystal may be unstable against one.", "The values with spin–orbit coupling rest on a further run, with no atom moved. All the others leave it out. In our tests on six compounds, our DFT code and VASP differed by 0.01 eV per atom on average in the coupling's effect on the formation energy.", "The hull is built from a list of measured and predicted phases of these elements, in the same method. Most of those were relaxed by a learned potential and then loosely by DFT, which in a few left the potential's cell as it was.", "In our tests the cohesive energies of 22 transition metals missed by 0.4 eV per atom on average, and a compound carries its elements' errors in proportion.", "The states at the Fermi level are averaged over about 0.1 eV.", "A label such as Ca1 counts that element's sites, in the structure's order.", "The formation energy is relative to fcc Ca, fcc Pt and α-Ga.", "Our list of phases has no other structure of this formula, so none was compared."], "structure": {"cell": {"a": 5.529, "c": 24.885}, "sites": [["Ca", "3a", 0, 0, 0], ["Ca", "6c", 0, 0, 0.1405], ["Pt", "3b", 0, 0, 0.5], ["Pt", "18h", 0.1658, 0.8342, 0.2547], ["Ga", "6c", 0, 0, 0.3336]], "relaxed_in": "r²SCAN", "before_relaxation": {"source": "a guess, made by putting other elements into another crystal's structure, and relaxing or resizing it with learned potentials", "space_group": "R-3m", "cell": {"a": 5.531, "c": 25.021}, "sites": [["Ca", "3a", 0, 0, 0], ["Ca", "6c", 0, 0, 0.1414], ["Pt", "3b", 0, 0, 0.5], ["Pt", "18h", 0.1657, 0.8343, 0.2548], ["Ga", "6c", 0, 0, 0.3337]]}}, "values": {"formation_energy_eV_per_atom": -0.972, "energy_above_hull_meV_per_atom": 9, "cohesive_energy_eV_per_atom": 5.28, "band_gap_eV": 0.0, "states_at_fermi_level_per_eV_per_atom": 0.35, "unenhanced_sommerfeld_coefficient_mJ_per_K2_per_mol_of_atoms": 0.82, "density_g_per_cm3": 12.29, "volume_Å3_per_atom": 18.3, "magnetic_order": "none", "formation_energy_with_spin_orbit_eV_per_atom": -0.944, "band_gap_with_spin_orbit_eV": 0.0, "states_at_fermi_level_with_spin_orbit_per_eV_per_atom": 0.35, "dimensions_of_bonding": 3, "is_polar": false, "nearest_neighbours_Å": {"Pt–Ga": 2.52, "Pt–Pt": 2.72, "Ca–Pt": 3.16, "Ca–Ga": 3.19}, "neighbours": {"Ca1": "6 Ga at 3.19 Å, 12 Pt at 3.39 Å and 2 Ca at 3.50 Å", "Ca2": "12 Pt (6 at 3.16 and 6 at 3.26 Å) and 4 Ca (3 at 3.45 and 1 at 3.50 Å)", "Pt1": "6 Pt at 2.72 Å and 6 Ca at 3.26 Å [icosahedron]", "Pt2": "2 Ga at 2.52 Å, 5 Pt (1 at 2.72, 2 at 2.75 and 2 at 2.78 Å) and 5 Ca (2 at 3.16, 1 at 3.26 and 2 at 3.39 Å) [icosahedron]", "Ga": "6 Pt at 2.52 Å, 3 Ca at 3.19 Å and 3 Ga at 3.19 Å"}, "lowest_mixture_of_other_formulas": [{"formula": "CaPt2", "space_group": "Fd-3m", "share_of_atoms": 0.5, "formation_energy_eV_per_atom": -1.024, "structure_is_from": "the Materials Project"}, {"formula": "CaPt3Ga2", "space_group": "P6/mmm", "share_of_atoms": 0.5, "formation_energy_eV_per_atom": -0.938, "structure_is_from": "OQMD"}], "energy_above_that_mixture_meV_per_atom": 9}, "notes_on_the_results": {"notes": ["The relaxed crystal is itself among the listed phases, one built by analogy with a form of Ca₃Pt₇Zn₂.", "No lower state came from starting with parallel spins."]}, "run_times": {"relaxation_and_ground_state": ["The learned potential PET-MAD, first guess at the structure, which DFT may not use (12 atoms): 12 s on 4 vCPUs (AMD EPYC).", "Our DFT code, r²SCAN single point, 5 runs (12 atoms): from 10 s (49 k-points, spin-polarised) to 22 s (500 k-points) on 4 vCPUs (AMD EPYC), summing to 77 s.", "Our DFT code, r²SCAN relaxation (12 atoms, 196 k-points, 4 steps): 8 s on 16 vCPUs (AMD EPYC).", "Our DFT code, r²SCAN single point with band energies (12 atoms, 196 k-points, bands at 150 k-points): 15 s on 16 vCPUs (AMD EPYC).", "Our DFT code, r²SCAN single point with density of states (12 atoms, 108 k-points, 864-point k-mesh for the density of states): 11 s on 16 vCPUs (AMD EPYC).", "Our DFT code, r²SCAN+SOC single point with density of states (12 atoms, 108 k-points, 864-point k-mesh for the density of states): 33 s on 16 vCPUs (AMD EPYC).", "Together these used 24 vCPU-minutes."]}}